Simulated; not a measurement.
{"formula": "Na5TlO4", "space_group": "Pbca", "property": "spin–orbit splittings at the band edges", "method": {"name": "r²SCAN with spin–orbit coupling", "program": "dft", "known_error": "In our tests on 11 semiconductors with no atom heavier than tellurium, r²SCAN's split-off energies were typically 5% under the measured ones (in Carrier and Wei, arXiv:cond-mat/0403409), while its gaps are usually too narrow, and its spin splittings have had only one test against measurement (Sakano et al., arXiv:1205.3005)."}, "notes": ["The bands, and so the gap, were made self-consistent with spin–orbit coupling, with no atom moved.", "The crystal has an inversion, which with time reversal keeps every level twofold, so no band's spins are split.", "The remaining notes are on the crystal's structure and ground state.", "The gap in r²SCAN is typically 20 to 30% too narrow, by our tests."], "caution": "The crystal's structure or ground state is in some doubt; see the notes after the results.", "structure": {"cell": {"a": 10.7, "b": 10.757, "c": 10.726}, "sites": [["Na", "8c", 0.1021, 0.1507, 0.1235], ["Na", "8c", 0.1045, 0.6602, 0.8822], ["Na", "8c", 0.1266, 0.6189, 0.1505], ["Na", "8c", 0.1453, 0.1087, 0.3897], ["Na", "8c", 0.1621, 0.6167, 0.6086], ["Tl", "8c", 0.117, 0.1138, 0.8496], ["O", "8c", 0.0005, 0.2442, 0.96], ["O", "8c", 0.0194, 0.5062, 0.7498], ["O", "8c", 0.2393, 0.2453, 0.753], ["O", "8c", 0.2442, 0.0416, 0.9918]], "relaxed_in": "r²SCAN", "starting_structure": "a calculated one from the Materials Project"}, "values": {"r²SCAN_gap_without_the_coupling_eV": 1.6, "r²SCAN_gap_with_the_coupling_eV": 1.61, "valence_top_at": "Γ", "conduction_bottom_at": "Γ", "valence_spin_splitting_meV": 0, "valence_spin_splitting_coefficient_α_eV_Å": 0, "conduction_spin_splitting_meV": 0, "conduction_spin_splitting_coefficient_α_eV_Å": 0}, "ground_state": {"method": "r²SCAN", "program": "dft", "energy_above_hull_meV_per_atom": 0, "magnetic_order": "none"}, "notes_on_the_results": {"notes": ["Without the coupling, neither edge is a threefold level that lies clear of the other bands, so no split-off energy is given.", "The remaining notes are on the crystal's structure and ground state.", "Learned potentials relaxed some other structures of this formula and put them higher, and DFT didn't calculate them, so one may still be lower."]}, "run_times": {"this_property": ["r²SCAN+SOC single point with band energies (80 atoms, 3×3×3 k-mesh, with a search for the band edges over many further k-points): 2.9 min on 16 vCPUs (Intel Xeon)."]}}